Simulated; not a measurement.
{"formula": "Zn2P2S6", "space_group": "C2/m", "property": "point defect", "of": {"defect": "As on S's site", "site": ["S", "8j", 0.2474, 0.3345, 0.2474]}, "method": {"name": "r²SCAN+rVV10 supercell at one k-point, searched from several starting structures in PBEsol, corrected for its size, and set against HSE06's band edges", "program": "VASP 6.6.1, with our DFT code for the band edges and the permittivity, and pydefect 0.10.1 for the correction", "known_error": "Twenty-four acceptors' levels were 0.26 eV from measured ones on average, and mostly too deep; formation energies were 0.5 eV off for Schottky and Frenkel pairs, nearly all in halides, and a like calculation of neutral oxygen vacancies was 0.8 eV off."}, "notes": ["Charges from +3 to −1 were calculated, in a supercell of 50 atoms whose images lie 10.2 Å apart. There, at one mean-value k-point, away from Γ, VASP relaxed 18 defect structures with PBEsol, and then, with r²SCAN+rVV10, the best at each charge that the defect held. A relaxation stops, often at its first step in the second functional, once it is predicted to gain under 4 meV more in the first or 8 meV in the second, and that gain is counted. One that runs out of steps may have up to 50 meV left. The size correction (after Kumagai and Oba) uses a static permittivity of 5.0 to 18.0 by axis. Of two sites it is on the one that is lowest at a charge of −1, by 0.03 eV in PBEsol. Its other charges were started only there, and on another site its levels may differ.", "The remaining notes are on the crystal's structure and ground state.", "The gap in r²SCAN+rVV10 is typically 20 to 30% too narrow, by our tests."], "caution": "Some of these results are doubtful; see the notes after them.", "structure": {"cell": {"a": 5.946, "b": 10.297, "c": 6.758, "beta": 106.93}, "sites": [["Zn", "4g", 0, 0.1674, 0], ["P", "4i", 0.4434, 0, 0.8303], ["S", "4i", 0.2505, 0, 0.2462], ["S", "8j", 0.2474, 0.3345, 0.2474]], "relaxed_in": "r²SCAN+rVV10", "starting_structure": "a calculated one from the Materials Project"}, "values": {"host_band_gap_eV": 3.18, "stable_charges": [3, 0, -1], "further_charges_may_be_stable": true, "transition_levels": [{"charges": "+3/0", "above_valence_band_eV": 0.64, "below_conduction_band_eV": 2.54}, {"charges": "0/-1", "above_valence_band_eV": 1.23, "below_conduction_band_eV": 1.95}], "formation_energy_with_fermi_level_at_valence_band_top_eV": {"+3": -0.26, "+2": 0.49, "+1": 1.04, "0": 1.67, "-1": 2.89}, "formation_energy_with_fermi_level_in_mid_gap_eV": 1.3, "growth_for_these_energies": {"favours_the_defect": "most", "chemical_potentials_from_elements_at_0_K_eV": {"As": -0.07, "S": -0.34}, "in_equilibrium_with": ["solid ZnS from the Materials Project", "solid PS (structure by analogy)", "solid As₂P₂S₇ from the Materials Project"]}, "unpaired_electrons": {"+3": 0, "0": 1, "-1": 0}, "capture_of_a_carrier": {"charge_before": 0, "captures": "electron", "zero_phonon_line_eV": 1.95, "relaxation_energy_eV": 0.45, "mean_phonon_energy_meV": 34, "huang_rhys_factor": 13.0, "classical_barrier_to_nonradiative_capture_eV": 1.27, "emission_peak_if_radiative_eV": 1.51, "emission_width_at_300_K_eV": 0.38}}, "ground_state": {"method": "r²SCAN+rVV10", "program": "our DFT code", "energy_above_hull_meV_per_atom": 0, "magnetic_order": "none"}, "notes_on_the_results": {"notes": ["Aligned by the mean electrostatic potential, HSE06's valence-band top lies 0.43 eV below r²SCAN+rVV10's, and its conduction-band bottom 0.21 eV above r²SCAN+rVV10's, whose gap is 2.54 eV with the supercell's settings. Unless it is said below, a deep level stays put while those edges move, so its depth changes by that edge's shift.", "The level (+3/0) takes more than one electron at once (negative U), and there the charge +2 lies 0.11 eV higher and +1 lies 0.02 eV higher.", "At a charge of −1, it has 1 P at 2.19 Å and 2 Zn at 2.46 Å, where S had 1 P at 2.03 Å and 2 Zn at 2.55 Å. At a charge of 0, with one unpaired electron and 49% of the atoms' spin on one As, it has 1 P at 2.25 Å and 2 Zn at 2.59 to 2.67 Å, where S had 1 P at 2.03 Å and 2 Zn at 2.55 Å. At a charge of +3, it has 2 S at 2.32 Å and 1 P at 2.36 Å, where S had 1 P at 2.03 Å, and lies 2.0 Å off the site.", "At a charge of +1 it or the atoms near it can rearrange, but the best such structure that was found misses being stable by 0.02 eV where it comes nearest: it has 1 P at 2.20 Å, 1 S at 2.45 Å and 1 Zn at 2.57 Å, where S had 1 P at 2.03 Å and 1 Zn at 2.55 Å, and lies 0.7 Å off the site.", "At a charge of 0 the defect can capture an electron from the conduction-band bottom, which frees 1.95 eV. The atoms then move, by 2.6 amu^½ Å in mass-weighted distance, and give 0.45 eV to phonons, so the emission peaks at 1.51 eV. Of that relaxation, 0.14 eV is the correction for the cell's size, mostly for the ions' polarisation beyond it. The motion and its forces are only those within the cell. By the forces that set off that motion, the phonons' mean energy is 34 meV, and so the Huang–Rhys factor is 13. That makes the band 0.29 eV wide at half its height in the cold, and 0.38 eV at 300 K. The two states' parabolas cross 1.3 eV up, which is the classical barrier to capture without light. Any error in HSE06's gap passes into these energies. Stiff modes rule the phonons' mean energy, so the Huang–Rhys factor is a lower bound. The electron is taken from its band's edge, though by this method it first traps itself in this crystal, by 0.33 eV, which would lower the zero-phonon line by as much. In our tests in GaN, this method's emission peaks were 0.15 to 0.9 eV too low.", "With the Fermi level less than 0.09 eV above the valence-band top, or less than 0.28 eV below the conduction-band bottom, its energy is below zero, so it would form until it had pushed the Fermi level back.", "At a charge of +3 it has moved so far that it is really an interstitial beside a vacancy. Only the nearest neighbours are listed, so longer bonds may be left out. HSE06 often makes so wide a gap too narrow, by a few tenths of an eV or, in the widest, by over 2 eV, so levels may lie further from one edge or both than is given, and one just inside the true gap may be missed. The edges' error also passes into the formation energies of charged states, and of those with a shallow or localised carrier."]}, "run_times": {"this_property": ["Our DFT code, r²SCAN single point, 2 runs (10 atoms): 4 s (48 k-points) and 12 s (192 k-points) on 4 vCPUs.", "Our DFT code, r²SCAN single point with band energies, 3 runs (10 atoms, 48 k-points): from 10 s (bands at 54 k-points) to 14 s (bands at 119 k-points) on 4 vCPUs, summing to 37 s.", "Our DFT code, HSE06 single point with band energies (10 atoms, 48 k-points, bands at 6 k-points): 75 s on 16 vCPUs (AMD EPYC).", "Our DFT code, r²SCAN single point with band energies (10 atoms, 100 k-points, bands at 4 k-points): 10 s on 4 vCPUs (AMD EPYC).", "Our DFT code, r²SCAN DFPT Γ-point phonons, permittivity and Born charges with their ground state (10 atoms, 84 k-points, further k-points of its own for the field's response): 5 s on one H100 GPU.", "pydefect, finite-size charge corrections, 37 runs: 2 to 5 s each on 4 vCPUs (AMD EPYC), summing to 2.3 min.", "Its runs, timed or not, include those on the perfect crystal, and any on an element, but not those behind its hull of competing phases."]}}